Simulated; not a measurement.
{"step": "SiH* → H* + Si*", "face": "hexagonal MoSi₂(10-11)", "about": "Part of a network of reactions for the thermal atomic layer deposition of MoSi2 on itself. The slab was cut from the crystal at rev-vdW-DF2's lattice (a = 4.612, c = 6.600 Å), and is 6.8 Å thick, with its lowest 45% of atoms held and Si outermost. In rev-vdW-DF2 it had the lowest surface energy, by only 0.7%, of 24 endings of 6 low-index faces that aren't polar, each in its smallest cell, at chemical potentials midway between those of the film's equilibria with its two neighbouring solids. In rev-vdW-DF2's tests of this slab with Cl, CO and an adatom, a finer k-mesh than the energies' moved an energy of adsorption by up to 0.02 eV (1.5%), a wider cell (where the site was the same) by 0.02 eV (1.3%), and more held layers by 0.03 eV (2.0%), where the percentages are of those energies' mean size. The solid MoSi2 of a cycle's reactions is the usual form, against which this one's static energy is +0.028 eV an atom in rev-vdW-DF2. The film is taken to be this form of the crystal, though it may grow in another, or be amorphous.", "method": "Plane-wave PAW DFT in our DFT code. rev-vdW-DF2 made the structures and vibrations, from starts that learned potentials proposed, and r²SCAN+rVV10, optB88-vdW and RPBE are single points on those structures. optB88-vdW is close kin to rev-vdW-DF2, so their agreement shows little, and RPBE has no dispersion, so it binds large fragments too weakly. A star marks what is adsorbed. Each fragment is alone in its cell on a clean face, where a film that grows is crowded and rough. Energies are electronic, with no zero-point energy unless they say so. The slab is Mo18Si42, with its lowest 27 atoms held, in a cell of 1.07 nm² by 22.5 Å, with a dipole correction. Its k-mesh is 2×2 shifted for structures and 3×3 for energies, which are extrapolated from a Gaussian smearing of 0.2 eV. Each energy had a search for lower electronic states. rev-vdW-DF2's also tested for a magnet, and the other methods have spin only where it found one. Wavenumbers are with the slab held still, so by the reduced mass the stretch of a bond to one of its atoms is too low, by up to about half where that atom is much the lighter. Reactants and products are each at their lowest found, and apart, from runs that aren't among those timed here. Atoms count as bonded within 1.22 times the sum of their covalent radii plus 0.1 Å, and hollows of different stacking aren't told apart.", "search": "The learned potential PET-MAD began 18 scans and 40 guesses with the bonds half made, and refined the lowest, which it also tried at 24 other places. Another learned potential climbed from 32 copies of the lowest tops. DFT tried 4 of the lowest paths, and a lower one may exist. Moves between sites and conformers are taken to be faster than the step. One calculator jumped between all these structures, which is the likely cause of any warning on its trajectory's energy.", "known_errors": ["Against 15 barriers of small molecules on Ru, Rh, Ir and NiAl, derived from measurements (three are those of functionals that match molecular beams, one of them RPBE), the mean absolute error was 0.41 eV (46% of the mean size) in rev-vdW-DF2, 0.50 (55%) in r²SCAN+rVV10, 0.35 (39%) in optB88-vdW and 0.16 (18%) in RPBE. On average rev-vdW-DF2 put the 7 from the gas 0.56 eV (77%) too low, the 5 splittings on the surface 0.29 eV (31%) too low and the 3 recombinations 0.28 eV (22%) too high. In rev-vdW-DF2, 29 differences between them of over 0.2 eV (0.87 on average) were 58% off, and 86% had the right sign. So rev-vdW-DF2 missed our pass mark (0.2 eV and 25%, with differences under 50% off and 85% right in sign). RPBE met it. Trends between faces are barely tested. No measured case had a halogen, a precursor or a large ligand, or was on Mo or a silicide.", "A random 162 steps were searched again on PET-MAD alone, about three times as hard and from another seed. In rev-vdW-DF2 its top was over 0.1 eV lower (about 14% of a typical barrier) in 24, and that much higher in 11. Only 10 of the lower ones were converged saddles that lead to the products, and those were at most 0.5 eV lower.", "As a test of the program alone, VASP made r²SCAN+rVV10 single points on the same structures for 1099 steps of smaller fragments without spin. Its barriers differed from our DFT code's by a mean 0.004 eV (0.6% of their mean size), and by at most 0.03."], "outcome": "The top is a saddle that was converged on DFT's forces, with a negative curvature along its mode. DFT relaxations from its two sides gave the structures before and after it. Those could stop at 0.05 eV/Å, so either may be a shelf and no true minimum.", "top_above_the_reactants_eV": {"rev-vdW-DF2": 0.6, "r²SCAN+rVV10": 0.7, "optB88-vdW": 0.62, "RPBE": 0.63, "range": "0.10 eV, 16% of their mean size (0.10 eV without RPBE)"}, "reaction_energy_eV": {"rev-vdW-DF2": -0.17, "r²SCAN+rVV10": -0.27, "optB88-vdW": -0.17, "RPBE": -0.13, "range": "0.14 eV, 76% of their mean size (0.10 eV without RPBE)", "signs": "agree"}, "rates": {"about": "By transition-state theory, at kT/h over the highest in free energy of the top and the two sides, with no tunnelling, diffusion or count of equivalent paths. Where two fragments meet, a constant is per site, and is to be multiplied by both coverages. The adsorbate's atoms vibrate harmonically on a rigid slab, with imaginary modes and those under 50 cm⁻¹ raised to that, which understates the entropy of what is loosely bound.", "°C": [200, 300, 400], "forward": {"rev-vdW-DF2_zero_point_change_to_the_top_eV": -0.06, "rev-vdW-DF2_prefactor_over_the_top_at_300_°C_per_s": "9.1e+12", "log10_rate_constant_per_s": {"rev-vdW-DF2": [7.2, 8.2, 9.0], "r²SCAN+rVV10": [6.1, 7.4, 8.2], "optB88-vdW": [6.9, 8.0, 8.8], "RPBE": [6.9, 8.0, 8.8], "range": [1.1, 0.8, 0.8], "range_without_RPBE": [1.1, 0.8, 0.8]}}, "backward": {"rev-vdW-DF2_zero_point_change_to_the_top_eV": -0.05, "rev-vdW-DF2_prefactor_over_the_top_at_300_°C_per_s": "1.3e+13", "log10_rate_constant_per_s": {"rev-vdW-DF2": [5.4, 6.8, 7.8], "r²SCAN+rVV10": [3.2, 5.0, 6.3], "optB88-vdW": [5.1, 6.6, 7.6], "RPBE": [5.5, 6.9, 7.8], "range": [2.3, 1.9, 1.5], "range_without_RPBE": [2.2, 1.8, 1.5]}}}, "in_rev-vdW-DF2": {"apart": {"SiH*": "Si to 2 Mo and 3 Si", "H*": "H to 1 Mo and 1 Si", "Si*": "Si to 1 Mo and 4 Si"}, "along_the_path": {"before": {"eV_against_the_top_on_the_structures_mesh": -0.6, "parting_Si1–H2_Å": 1.5, "bonded": "Si to 2 Mo and 3 Si"}, "top": {"eV_against_the_top_on_the_structures_mesh": 0.0, "parting_Si1–H2_Å": 1.64, "bonded": "Si to 2 Mo and 3 Si"}, "after": {"eV_against_the_top_on_the_structures_mesh": -0.25, "parting_Si1–H2_Å": 3.07, "bonded": "Si to 2 Mo and 3 Si; H to 1 Si"}}, "at_the_top": {"bonds_to_the_slab_Å": {"Si1–Si(s)": [2.54, 2.74, 2.82], "Si1–Mo(s)": [2.65, 2.65]}, "own_bonds_Å": {"Si1–H2": 1.64}, "bader_charge_e": -0.18, "bader_charges_e": {"Si1": 0.37, "H2": -0.54}, "work_function_eV": {"clean": 5.07, "with_it": 5.03}, "d_band_centre_of_the_bonded_atoms_when_clean_eV": -0.19, "largest_move_of_a_slab_atom_Å": 0.17, "wavenumbers_cm-1": "442i 169 208 245 669 1495", "structure_Å": "Si1 0.00 0.00 0.62; H2 1.32 0.68 1.30; Mo(s) 0.94 -0.99 -1.65; Mo(s) -0.49 1.83 -1.22; Si(s) -1.17 -2.26 -0.59; Si(s) 1.96 1.23 -0.44; Si(s) -2.62 0.50 -0.01"}}, "run_times": ["a search for a fragment's poses with the learned potential PET-MAD (62 atoms): 118 s on 16 vCPUs (Intel Xeon).", "a search for a step's saddles with the learned potential PET-MAD (62 atoms): 321 s on 16 vCPUs (AMD EPYC).", "rev-vdW-DF2 search for a saddle and its ends in our DFT code, with the learned potential PET-MAD choosing the steps, 2 runs (62 atoms): 243 to 1,330 s each on 16 vCPUs (Intel Xeon).", "rev-vdW-DF2 relaxation of a slab in our DFT code (60 atoms): 35 s on 16 vCPUs (Intel Xeon).", "rev-vdW-DF2 single point on a slab in our DFT code, with a search for lower electronic states, 3 runs (60 to 62 atoms): 17 to 214 s each on 16 vCPUs (AMD EPYC, Intel Xeon).", "r²SCAN+rVV10 single point on a slab in our DFT code, with a search for lower electronic states, 2 runs (60 to 62 atoms): 61 to 81 s each on 16 vCPUs (AMD EPYC).", "optB88-vdW single point on a slab in our DFT code, with a search for lower electronic states, 2 runs (60 to 62 atoms): 59 to 101 s each on 16 vCPUs (Intel Xeon).", "RPBE single point on a slab in our DFT code, with a search for lower electronic states, 2 runs (60 to 62 atoms): 33 to 34 s each on 16 vCPUs (Intel Xeon).", "searches for saddles and their ends with a learned potential, and not DFT (62 atoms): 16 s on one shared H100.", "rev-vdW-DF2 force constants of an adsorbate by finite differences in our DFT code (62 atoms): 231 s on 16 vCPUs (Intel Xeon)."]}